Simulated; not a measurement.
{"formula": "MgGaRhO4", "space_group": "Imma", "property": "large polarons", "method": {"name": "r²SCAN, by Fröhlich's model and Feynman's solution of it, from the band masses, the Born charges and the vibrations at Γ", "program": "dft", "known_error": "In our tests on six simple semiconductors and halides, the electrons' coupling lay within 20% of the value that follows from measurements in five (listed by Devreese, arXiv:cond-mat/0004497) and was half of it in CuCl (whose measured phonon we took from memory), and holes, edges of d or f bands and compounds of Pb, Bi or Po weren't tested."}, "notes": ["Masses are in electron masses, at the polar phonons' energy from each band edge, and α is the Fröhlich coupling. The model leaves out short-range forces, which can trap a carrier whatever its α.", "Here k is in the reciprocal vectors of the cell that is given."], "caution": "Some of these results are doubtful; see the notes after them.", "values": {"electron_frohlich_coupling": 0.996, "electron_polaron_binding_meV": 73, "electron_polaron_mass_m_e": 0.65, "hole_frohlich_coupling": 1.85, "hole_polaron_binding_meV": 137, "hole_polaron_mass_m_e": 2.7, "mean_longitudinal_polar_phonon_meV": 72}, "structure": {"cell": {"a": 5.859, "b": 5.975, "c": 8.351}, "sites": [["Mg", "4c", 0.25, 0.25, 0.25], ["Ga", "4e", 0, 0.25, 0.637], ["Rh", "4a", 0, 0, 0], ["O", "8h", 0, 0.0114, 0.2457], ["O", "8i", 0.2409, 0.25, 0.0006]], "relaxed_in": "r²SCAN", "starting_structure": "a calculated one from the Alexandria database"}, "ground_state": {"method": "r²SCAN", "program": "dft", "energy_above_hull_meV_per_atom": 0, "magnetic_order": "none"}, "notes_on_the_results": {"notes": ["ε∞ is 4.91 and ε₀ is 9.33, and 1/ε∞ − 1/ε₀, as a mean over directions, is 0.0964. The longitudinal polar modes that screen most lie between 28 and 91 meV. One mean stands for them only roughly.", "Electrons, at the zone-boundary point k = (0, 0, 1): the conductivity mass is 0.55, and α uses ⟨√m⟩² = 0.55. Summed over the polar modes, α is 1.00, and with a mean phonon of 72 meV the length √(ħ/2mω) is 9.8 Å. The polaron is bound by 72.6 meV, and its mass is 0.65.", "Holes, at the zone-boundary point k = (0, 0, 1): the conductivity mass is 1.9, and α uses ⟨√m⟩² = 1.9. Summed over the polar modes, α is 1.85, and with a mean phonon of 72 meV the length √(ħ/2mω) is 5.3 Å. That is only a few atomic spacings, so the model's values are rough. The polaron is bound by 137 meV, and its mass is 2.7.", "With so narrow a calculated gap, ε∞ and a light band's mass can be far off, and the polarons' values with them.", "The remaining notes are on the crystal's structure and ground state.", "In our tests on compounds of Rh, Ir, Pd, Pt or Au with oxygen or a halogen, so narrow a gap in r²SCAN was typically 45 to 65% narrower than HSE06's, which may itself be too wide."]}, "run_times": {"this_property": ["r²SCAN DFPT Γ-point phonons, permittivity and Born charges with their ground state (14 atoms, 144 k-points, further k-points of its own for the field's response): 63 s on 16 vCPUs (AMD EPYC).", "r²SCAN single point with band energies (14 atoms, 4×4×4 k-mesh, bands at 56 k-points): 12 s on 4 vCPUs (AMD EPYC).", "Together these used 18 vCPU-minutes."]}}